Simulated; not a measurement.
{"material": "amorphous AlPO₄ on monolayer MoS₂", "family": "amorphous insulators on monolayer channels", "design": {"channel": "MoS2", "host": "P", "guest": "Al", "share": 0.5, "nitrogen": 0}, "what": "one periodic stack of amorphous AlPO₄ and monolayer MoS₂, with two interfaces", "formula": "Al21Mo12H8O88P21S24", "method": "A stack is periodic, with one perfect trigonal prismatic sheet of 12 formula units between the two faces of a film of the insulator. The film was melted and quenched alone by the learned potential PET-MAD, with every mass set to 25 u, and four hydrogens on each face, which extra anions balance (two H₂O in an oxide). Restraints kept it within 21 Å, the anions apart, and each hydrogen on an anion near its face. That potential, with D3's dispersion, laid the sheet on the film and set the stack's height. Then r²SCAN+rVV10 relaxed its atoms for up to about eight steps at Γ, and r²SCAN at one other k-point lined up the sheet and the film's middle by the potentials at their atoms. The insulator's edges are medians over 6 cells of the glass alone, which PET-MAD quenched and r²SCAN relaxed. They are from PBE0 with 1/ε∞ of exact exchange, in one snapshot of PET-MAD's zero-point and 300 K vibrations. The sheet is cut from the 2H crystal, as r²SCAN+rVV10 relaxes that. Its edges are the free sheet's in HSE06, each moved as spin–orbit coupling moves r²SCAN's. The code is our DFT code, but for the crystal, the spin–orbit shifts and the glass's ε∞, which are VASP's.", "check_against_measurements": {"summary": "This method failed its check, against 20 barriers for holes by photoemission on MoS₂ and WS₂ of one or more layers. A change of insulator was 1.31 eV off (root mean square), where 0.5 was allowed and predicting no change gives 1.28. The values were 1.0 eV off, and the worst, one each of TiO₂ and ZnO, 2.5 eV. Three changes of channel on silica were 0.95 eV off, against 0.57. Six conduction edges by internal photoemission were from 0.4 eV too low to 1.4 eV too high. These figures are from before hydrogen was tethered to the anions in the melt. The channel's gap, which the barrier for electrons subtracts, is unchecked, as are the density, the permittivity and the bonds.", "properties": {}}, "caveats": ["The barriers rest on the dipoles of the film's faces, which the potential and the assumed amount of hydrogen set, and the standard errors leave that out. The potential feels no long-range field, and nothing keeps a film unpolarised. So a stack's barriers are for the film's middle, between faces whose own can differ by 2 eV. An insulator that is grown on a sheet may meet it quite differently, and its screening of the sheet's gap isn't included.", "A stack has a gap if r²SCAN gives it over 0.3 eV at its one k-point. The others are averaged in, and the mean is unsound if they are the majority.", "By our own rule, a cell is partly crystallised if its cations' strongest Bragg peak is over half a perfect crystal's. Glassy ones have 0.15 to 0.4 of it, and some lie between.", "The hybrid's gaps of these glasses can miss those of real films by about 2 eV either way. Silica's is 9.9 eV against a measured 8.9 (Afanas'ev and Stesmans, 2000).", "The quick quench leaves defects in some films, such as molecules of water, or silicon with under four anions."], "against_photoemission": "This very pair wasn't compared. In the check's Al₂O₃ on monolayer MoS₂, the insulator's conduction edge over the channel's valence edge is 0.31 eV above one group's measured value, and the barrier for holes is 0.61 eV below one group's measured value. In the check's Al₂O₃ on multilayer MoS₂, the barrier for holes is within 0.1 eV of the median of 2 series of measurements (whose values span 0.0 eV). In the check's Al₀.₅₇Hf₀.₄₃O₁.₇₂ on multilayer MoS₂, the barrier for holes is 0.18 eV below one group's measured value. In the check's Al₀.₇₁Hf₀.₂₉O₁.₆₅ on multilayer MoS₂, the barrier for holes is 0.25 eV below one group's measured value. This design may miss by another amount.", "this_stack": {"electron_barrier_ev": 3.482, "hole_barrier_ev": 3.49, "r2scan_gap_at_one_k_point_ev": 2.128}, "mean_of_all_stacks": {"electron_barrier_ev": 3.181, "hole_barrier_ev": 3.795, "percent_with_a_gap": 75.0}, "partly_crystallised": false, "strongest_bragg_peak_of_the_cations": 0.186, "closest_pair_across_without_hydrogen": {"atoms": "S–O", "angstrom": 2.97}, "hydrogens_on_no_anion": 0, "oxygens_with_two_or_more_hydrogens": 1, "quench_ps": 14.4, "structure_from_learned_potential": {"lattice_angstrom": [[11.0, 0.0, 0.0], [-5.5, 9.526, 0.0], [0.0, 0.0, 28.76]], "sites_fractional": [["Mo", 0.1869, 0.6719, 0.0509], ["S", 0.8528, 0.3388, 0.9977], ["S", 0.8541, 0.341, 0.1057], ["Mo", 0.3532, 0.0072, 0.0519], ["S", 0.0202, 0.6723, 0.9966], ["S", 0.0219, 0.6738, 0.104], ["Mo", 0.1868, 0.1737, 0.0517], ["S", 0.8529, 0.8401, 0.9969], ["S", 0.8551, 0.8411, 0.1046], ["Mo", 0.353, 0.5063, 0.0517], ["S", 0.0209, 0.174, 0.9976], ["S", 0.0202, 0.1734, 0.1055], ["Mo", 0.5199, 0.8391, 0.0518], ["S", 0.1869, 0.5051, 0.9974], ["S", 0.1868, 0.5069, 0.1056], ["Mo", 0.5198, 0.3411, 0.0523], ["S", 0.1881, 0.0082, 0.9974], ["S", 0.1854, 0.0063, 0.1055], ["Mo", 0.6865, 0.6733, 0.0515], ["S", 0.3537, 0.3401, 0.9978], ["S", 0.3522, 0.3404, 0.106], ["Mo", 0.854, 0.0072, 0.0513], ["S", 0.5193, 0.6728, 0.9977], ["S", 0.5202, 0.6732, 0.1058], ["Mo", 0.6866, 0.1733, 0.0521], ["S", 0.3539, 0.8406, 0.998], ["S", 0.3524, 0.8391, 0.1055], ["Mo", 0.8534, 0.5064, 0.0512], ["S", 0.5204, 0.1757, 0.9988], ["S", 0.5197, 0.1738, 0.1063], ["Mo", 0.0207, 0.8402, 0.0506], ["S", 0.6857, 0.506, 0.9976], ["S", 0.6883, 0.5087, 0.1059], ["Mo", 0.0206, 0.3399, 0.0516], ["S", 0.6861, 0.0068, 0.9979], ["S", 0.6871, 0.006, 0.1059], ["O", 0.3075, 0.0997, 0.7379], ["Al", 0.2589, 0.6541, 0.3672], ["Al", 0.219, 0.839, 0.5461], ["O", 0.07, 0.0818, 0.3082], ["O", 0.1758, 0.6731, 0.3158], ["P", 0.4705, 0.961, 0.3964], ["O", 0.5043, 0.4699, 0.6399], ["O", 0.8848, 0.0947, 0.6656], ["O", 0.4376, 0.064, 0.4202], ["O", 0.1494, 0.447, 0.5808], ["P", 0.2386, 0.1914, 0.3163], ["O", 0.5284, 0.4252, 0.8847], ["O", 0.9845, 0.8841, 0.2499], ["O", 0.1047, 0.2262, 0.5146], ["O", 0.1582, 0.566, 0.7421], ["O", 0.203, 0.8068, 0.2475], ["O", 0.4973, 0.2455, 0.6195], ["O", 0.7134, 0.2796, 0.5461], ["P", 0.8965, 0.6468, 0.7813], ["O", 0.143, 0.4647, 0.3674], ["O", 0.879, 0.1443, 0.5803], ["O", 0.4252, 0.9792, 0.6621], ["P", 0.2037, 0.3748, 0.3819], ["O", 0.5557, 0.8911, 0.2855], ["P", 0.4739, 0.7203, 0.2906], ["O", 0.3379, 0.2528, 0.4523], ["Al", 0.8931, 0.606, 0.4591], ["O", 0.8564, 0.8539, 0.3256], ["O", 0.5395, 0.899, 0.4216], ["Al", 0.3989, 0.1932, 0.4062], ["O", 0.3162, 0.2122, 0.2734], ["P", 0.688, 0.9702, 0.7483], ["Al", 0.2402, 0.859, 0.3109], ["O", 0.0617, 0.0389, 0.5971], ["O", 0.6567, 0.9972, 0.6242], ["O", 0.2663, 0.863, 0.8873], ["Al", 0.1904, 0.7246, 0.7661], ["O", 0.3464, 0.8785, 0.7462], ["O", 0.5113, 0.0342, 0.9142], ["O", 0.364, 0.3476, 0.7263], ["O", 0.5867, 0.6848, 0.2817], ["P", 0.5902, 0.4019, 0.6262], ["O", 0.0543, 0.5211, 0.2233], ["O", 0.9104, 0.7803, 0.7508], ["O", 0.1204, 0.4888, 0.4867], ["O", 0.073, 0.8462, 0.5213], ["Al", 0.1898, 0.6404, 0.2568], ["O", 0.596, 0.5139, 0.4448], ["O", 0.2234, 0.2454, 0.6425], ["Al", 0.99, 0.1292, 0.7184], ["O", 0.0619, 0.6495, 0.4445], ["O", 0.3524, 0.2564, 0.8056], ["Al", 0.8524, 0.4202, 0.6513], ["O", 0.227, 0.3226, 0.3319], ["Al", 0.5685, 0.9624, 0.6771], ["O", 0.805, 0.635, 0.27], ["O", 0.612, 0.8511, 0.7115], ["Al", 0.3835, 0.2831, 0.8643], ["O", 0.8401, 0.5315, 0.5139], ["O", 0.2668, 0.5047, 0.6771], ["O", 0.31, 0.7515, 0.8188], ["O", 0.7966, 0.5041, 0.4114], ["O", 0.9441, 0.6803, 0.1973], ["P", 0.8078, 0.1217, 0.6273], ["O", 0.285, 0.6618, 0.4272], ["P", 0.183, 0.6372, 0.4665], ["O", 0.2419, 0.0251, 0.646], ["O", 0.3399, 0.1219, 0.8923], ["O", 0.1306, 0.1742, 0.7622], ["P", 0.5469, 0.0241, 0.3009], ["P", 0.9997, 0.9197, 0.3033], ["O", 0.6114, 0.9232, 0.7955], ["O", 0.7026, 0.4306, 0.6628], ["O", 0.2338, 0.3162, 0.8803], ["Al", 0.4, 0.0635, 0.6119], ["Al", 0.7206, 0.6802, 0.3128], ["P", 0.6521, 0.4823, 0.4003], ["O", 0.9051, 0.7267, 0.6586], ["O", 0.1077, 0.2487, 0.4118], ["O", 0.7648, 0.7597, 0.2003], ["Al", 0.3451, 0.399, 0.6706], ["O", 0.6616, 0.5809, 0.3613], ["P", 0.9592, 0.7313, 0.7048], ["P", 0.779, 0.43, 0.5539], ["O", 0.0955, 0.8757, 0.3259], ["P", 0.2851, 0.2169, 0.7574], ["O", 0.0567, 0.0296, 0.6874], ["O", 0.3597, 0.4735, 0.5077], ["P", 0.1395, 0.0846, 0.6427], ["O", 0.4404, 0.7784, 0.8924], ["O", 0.4415, 0.0413, 0.8312], ["O", 0.9023, 0.4883, 0.5927], ["O", 0.6511, 0.0785, 0.7268], ["O", 0.4178, 0.6819, 0.3391], ["O", 0.0841, 0.0024, 0.4556], ["P", 0.2898, 0.733, 0.874], ["P", 0.1288, 0.4685, 0.701], ["Al", 0.0978, 0.5594, 0.5995], ["O", 0.6688, 0.1494, 0.275], ["O", 0.8995, 0.5773, 0.7302], ["Al", 0.9861, 0.0919, 0.5533], ["O", 0.2587, 0.7496, 0.5031], ["Al", 0.452, 0.9202, 0.7956], ["O", 0.793, 0.2472, 0.6425], ["O", 0.6703, 0.471, 0.5792], ["O", 0.7745, 0.5725, 0.811], ["P", 0.9867, 0.8854, 0.49], ["O", 0.0413, 0.3173, 0.715], ["O", 0.5534, 0.3323, 0.384], ["Al", 0.1925, 0.4173, 0.5267], ["Al", 0.4191, 0.4438, 0.4581], ["O", 0.0405, 0.5029, 0.6637], ["Al", 0.1543, 0.1812, 0.4612], ["O", 0.5821, 0.0558, 0.3526], ["O", 0.0436, 0.6953, 0.8008], ["O", 0.8437, 0.027, 0.7558], ["O", 0.3612, 0.6619, 0.2529], ["O", 0.1216, 0.7962, 0.7112], ["O", 0.2783, 0.1376, 0.3595], ["O", 0.8832, 0.7593, 0.4612], ["O", 0.3339, 0.8606, 0.3669], ["O", 0.1732, 0.7337, 0.5949], ["P", 0.3993, 0.0246, 0.883], ["O", 0.1801, 0.5929, 0.8878], ["Al", 0.2904, 0.9626, 0.7019], ["O", 0.4058, 0.0054, 0.2892], ["O", 0.3493, 0.4586, 0.4031], ["P", 0.8609, 0.7314, 0.2268], ["O", 0.3549, 0.0033, 0.558], ["O", 0.9077, 0.9426, 0.5182], ["H", 0.9734, 0.6143, 0.2095], ["H", 0.0601, 0.4636, 0.1994], ["H", 0.6457, 0.1645, 0.2439], ["H", 0.2257, 0.8668, 0.2209], ["H", 0.1618, 0.2881, 0.8567], ["H", 0.2538, 0.4079, 0.8916], ["H", 0.4905, 0.8776, 0.9046], ["H", 0.6092, 0.4822, 0.8656]]}, "structure_after_r2scan": {"lattice_angstrom": [[11.0, 0.0, 0.0], [-5.5, 9.526, 0.0], [0.0, 0.0, 28.76]], "sites_fractional": [["Mo", 0.2403, 0.684, 0.0524], ["S", 0.9064, 0.351, 0.9987], ["S", 0.9077, 0.3517, 0.1072], ["Mo", 0.4071, 0.0184, 0.0533], ["S", 0.0731, 0.6841, 0.9982], ["S", 0.0754, 0.6849, 0.1064], ["Mo", 0.2403, 0.1845, 0.053], ["S", 0.907, 0.8512, 0.9983], ["S", 0.9084, 0.8524, 0.1064], ["Mo", 0.4072, 0.518, 0.0528], ["S", 0.0739, 0.1846, 0.9985], ["S", 0.0733, 0.1846, 0.107], ["Mo", 0.5738, 0.8511, 0.053], ["S", 0.2408, 0.5172, 0.998], ["S", 0.2404, 0.5179, 0.107], ["Mo", 0.574, 0.352, 0.0535], ["S", 0.2412, 0.0184, 0.9986], ["S", 0.2396, 0.0174, 0.1075], ["Mo", 0.7405, 0.6851, 0.0529], ["S", 0.4077, 0.351, 0.9988], ["S", 0.4065, 0.3515, 0.1074], ["Mo", 0.9069, 0.0181, 0.0526], ["S", 0.5739, 0.6848, 0.9985], ["S", 0.5734, 0.6842, 0.1072], ["Mo", 0.7402, 0.1846, 0.0532], ["S", 0.4069, 0.8519, 0.9993], ["S", 0.4064, 0.8503, 0.1073], ["Mo", 0.9069, 0.5181, 0.0529], ["S", 0.5738, 0.1861, 0.9995], ["S", 0.5739, 0.1848, 0.1077], ["Mo", 0.0742, 0.8514, 0.0525], ["S", 0.74, 0.5179, 0.9987], ["S", 0.7407, 0.519, 0.1074], ["Mo", 0.0738, 0.3513, 0.0527], ["S", 0.7397, 0.0182, 0.9986], ["S", 0.7405, 0.0174, 0.1073], ["O", 0.2937, 0.0985, 0.7362], ["Al", 0.2374, 0.6417, 0.3653], ["Al", 0.2038, 0.8395, 0.5436], ["O", 0.0362, 0.0576, 0.3191], ["O", 0.1649, 0.6691, 0.313], ["P", 0.4413, 0.9407, 0.4021], ["O", 0.4858, 0.4673, 0.6383], ["O", 0.8679, 0.0954, 0.6655], ["O", 0.4027, 0.0394, 0.4265], ["O", 0.1389, 0.4455, 0.5812], ["P", 0.2067, 0.1634, 0.3201], ["O", 0.5418, 0.4437, 0.8746], ["O", 0.9653, 0.8793, 0.2548], ["O", 0.0806, 0.2278, 0.5131], ["O", 0.147, 0.5648, 0.7419], ["O", 0.1912, 0.8151, 0.2479], ["O", 0.4807, 0.2442, 0.6185], ["O", 0.7047, 0.2804, 0.5502], ["P", 0.8728, 0.629, 0.769], ["O", 0.1226, 0.4518, 0.3615], ["O", 0.8731, 0.1637, 0.5823], ["O", 0.409, 0.9778, 0.6601], ["P", 0.1817, 0.3627, 0.3782], ["O", 0.5588, 0.8895, 0.2936], ["P", 0.4639, 0.7186, 0.2919], ["O", 0.3139, 0.2486, 0.4536], ["Al", 0.8718, 0.6052, 0.4609], ["O", 0.8301, 0.8189, 0.3302], ["O", 0.5047, 0.8733, 0.4273], ["Al", 0.3748, 0.1756, 0.4119], ["O", 0.268, 0.1604, 0.2756], ["P", 0.6696, 0.9535, 0.7464], ["Al", 0.2276, 0.8549, 0.3116], ["O", 0.0515, 0.0493, 0.5958], ["O", 0.6463, 0.0255, 0.6237], ["O", 0.2757, 0.884, 0.8852], ["Al", 0.1785, 0.721, 0.7665], ["O", 0.3265, 0.8748, 0.7437], ["O", 0.5277, 0.0301, 0.9097], ["O", 0.3569, 0.3486, 0.7284], ["O", 0.5683, 0.6725, 0.2818], ["P", 0.5733, 0.4003, 0.6254], ["O", 0.0531, 0.5348, 0.2182], ["O", 0.8835, 0.7627, 0.7403], ["O", 0.0901, 0.4941, 0.491], ["O", 0.0524, 0.8456, 0.5231], ["Al", 0.1848, 0.6505, 0.2532], ["O", 0.5719, 0.513, 0.44], ["O", 0.2033, 0.2439, 0.6475], ["Al", 0.9757, 0.1279, 0.7169], ["O", 0.0391, 0.651, 0.4429], ["O", 0.3287, 0.2426, 0.8067], ["Al", 0.8472, 0.4419, 0.6577], ["O", 0.2048, 0.3029, 0.3299], ["Al", 0.555, 0.966, 0.6756], ["O", 0.7859, 0.6241, 0.2644], ["O", 0.6062, 0.8516, 0.7044], ["Al", 0.3954, 0.2925, 0.8621], ["O", 0.829, 0.5286, 0.5155], ["O", 0.2629, 0.5078, 0.6788], ["O", 0.2973, 0.7592, 0.817], ["O", 0.7767, 0.4995, 0.4138], ["O", 0.9409, 0.6993, 0.1943], ["P", 0.8006, 0.1415, 0.6291], ["O", 0.2491, 0.6354, 0.4257], ["P", 0.1577, 0.6352, 0.4653], ["O", 0.2275, 0.0276, 0.6441], ["O", 0.3759, 0.1435, 0.8914], ["O", 0.1162, 0.1705, 0.7592], ["P", 0.54, 0.0173, 0.3084], ["P", 0.9746, 0.8979, 0.3088], ["O", 0.5873, 0.8877, 0.7915], ["O", 0.6825, 0.4304, 0.6628], ["O", 0.2562, 0.3263, 0.8879], ["Al", 0.3847, 0.0628, 0.6097], ["Al", 0.6968, 0.6522, 0.31], ["P", 0.6294, 0.4637, 0.4001], ["O", 0.8974, 0.7306, 0.6479], ["O", 0.0853, 0.2419, 0.4102], ["O", 0.7568, 0.7732, 0.2002], ["Al", 0.3344, 0.3977, 0.6726], ["O", 0.632, 0.5346, 0.3541], ["P", 0.9507, 0.7364, 0.6942], ["P", 0.769, 0.4314, 0.5567], ["O", 0.077, 0.859, 0.3291], ["P", 0.2711, 0.2137, 0.7573], ["O", 0.0328, 0.0179, 0.6854], ["O", 0.3333, 0.476, 0.5025], ["P", 0.1229, 0.0843, 0.6426], ["O", 0.4192, 0.764, 0.8907], ["O", 0.4565, 0.0489, 0.8276], ["O", 0.8898, 0.4942, 0.5959], ["O", 0.6177, 0.0592, 0.7319], ["O", 0.3991, 0.6706, 0.3391], ["O", 0.0589, 0.9988, 0.4573], ["P", 0.2759, 0.7418, 0.8725], ["P", 0.1215, 0.4698, 0.7002], ["Al", 0.085, 0.5571, 0.5986], ["O", 0.6666, 0.1478, 0.2869], ["O", 0.8933, 0.5718, 0.7159], ["Al", 0.9675, 0.0984, 0.5539], ["O", 0.2433, 0.7585, 0.4973], ["Al", 0.4486, 0.9242, 0.7894], ["O", 0.7975, 0.2685, 0.6491], ["O", 0.6555, 0.471, 0.579], ["O", 0.7442, 0.5418, 0.7942], ["P", 0.9637, 0.8839, 0.4927], ["O", 0.0313, 0.3183, 0.7136], ["O", 0.5369, 0.3065, 0.3921], ["Al", 0.1707, 0.4188, 0.5254], ["Al", 0.3956, 0.441, 0.4548], ["O", 0.0411, 0.5095, 0.6623], ["Al", 0.1297, 0.1781, 0.461], ["O", 0.5599, 0.0425, 0.361], ["O", 0.0154, 0.6819, 0.7921], ["O", 0.8262, 0.0212, 0.754], ["O", 0.36, 0.6809, 0.2521], ["O", 0.1082, 0.8017, 0.7045], ["O", 0.2587, 0.1249, 0.3639], ["O", 0.8575, 0.7559, 0.4651], ["O", 0.3104, 0.8463, 0.3693], ["O", 0.162, 0.7308, 0.5911], ["P", 0.4207, 0.036, 0.8802], ["O", 0.1507, 0.6124, 0.8859], ["Al", 0.2765, 0.9634, 0.6996], ["O", 0.4004, 0.9946, 0.2926], ["O", 0.3278, 0.4466, 0.3987], ["P", 0.8484, 0.7359, 0.2253], ["O", 0.3387, 0.0039, 0.5558], ["O", 0.8867, 0.9432, 0.5212], ["H", 0.9701, 0.6321, 0.2051], ["H", 0.0524, 0.4721, 0.195], ["H", 0.662, 0.1637, 0.2541], ["H", 0.2152, 0.8813, 0.223], ["H", 0.1643, 0.2881, 0.8743], ["H", 0.2797, 0.4125, 0.904], ["H", 0.4796, 0.8619, 0.9035], ["H", 0.6197, 0.4957, 0.8541]]}, "definitions": "The barrier for holes is the channel's valence edge less the insulator's, and that for electrons is the insulator's conduction edge less the channel's. By our own rule, the glass's valence edge passes over one filled level for every 20 anions, which in oxides usually puts it 0.2 to 0.7 eV under the highest, and with nitrogen can put it further. Its conduction edge passes over up to as many empty levels that are spread over fewer than ten atoms.", "run_times": ["r²SCAN and HSE06 on the channel in our DFT code, 2 runs (3 to 12 atoms): 8 to 30 s each on 16 vCPUs (AMD EPYC, Intel Xeon).", "melt, quench and vibrations of the glass with PET-MAD, 6 runs (114 atoms): 1,860 to 2,666 s each on 4 vCPUs (AMD EPYC, Intel Xeon).", "r²SCAN relaxation of the glass in our DFT code, 6 runs (114 atoms): 264 to 468 s each on 16 vCPUs (AMD EPYC, Intel Xeon).", "levels of the glass in our DFT code, once with HSE06 and twice with dielectric-dependent PBE0, 6 runs (114 atoms): 201 to 422 s each on 16 vCPUs (AMD EPYC).", "melt and quench of the film with PET-MAD, 16 runs (138 atoms): 1,365 to 2,712 s each on 4 vCPUs (AMD EPYC, Intel Xeon).", "relaxation of the sheet on the film with PET-MAD and D3, 16 runs (174 atoms): 286 to 828 s each on 4 vCPUs (AMD EPYC, Intel Xeon).", "r²SCAN+rVV10 relaxation of the stack in our DFT code, 16 runs (174 atoms): 56 to 280 s each on 16 vCPUs (AMD EPYC, Intel Xeon)."]}